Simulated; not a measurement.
{"formula": "BeSnAsP", "space_group": "Cc", "property": "Raman spectrum", "method": {"name": "harmonic modes at Γ, from force constants, Born charges and Raman tensors by perturbation theory in r²SCAN, with Placzek's formula for a powder's areas at 532 nm and 300 K, off resonance", "program": "The DFT code, with our own scripts for the modes, their symmetries and their areas", "known_error": "In our tests on 40 insulators, half of 110 measured Raman lines were met within 1.4%, and nine in ten within 7%; the line of largest area was the one that is measured strongest in 8 of 10 crystals (whose spectra we took from memory), and no efficiency was set against a measured one."}, "notes": ["Strongest means of largest area. Widths aren't calculated, and a narrow line may stand taller.", "Only a few kinds of bond are examined in naming a mode's motion, so it may also stretch others.", "The values leave out spin–orbit coupling."], "caution": "Some of these results are doubtful; see the notes after them.", "structure": {"cell": {"a": 7.8, "b": 7.793, "c": 6.754, "beta": 125}, "sites": [["Be", "4a", 0, 0.1161, 0], ["Sn", "4a", 0.0118, 0.3711, 0.4994], ["As", "4a", 0.354, 0.152, 0.2493], ["P", "4a", 0.406, 0.4002, 0.7498]], "relaxed_in": "r²SCAN", "starting_structure": "a calculated one from the Open Quantum Materials Database"}, "values": {"lines_allowed_by_symmetry": 21, "strongest_line_cm-1": 212, "strongest_line_percent_of_area": 26, "strongest_line_efficiency_1e-9_per_cm_per_sr": 8200, "total_efficiency_1e-9_per_cm_per_sr": 32000, "lines": [{"frequency_cm-1": 93, "symmetry": "A″", "area_percent_of_strongest": "<1", "kinetic_energy_and_motion": "Sn 66%, As 27%"}, {"frequency_cm-1": 93, "symmetry": "A′", "area_percent_of_strongest": 1, "kinetic_energy_and_motion": "Sn 66%, As 25%"}, {"frequency_cm-1": 126, "symmetry": "A″", "area_percent_of_strongest": "<1", "kinetic_energy_and_motion": "Sn 78%"}, {"frequency_cm-1": 134, "symmetry": "A′", "area_percent_of_strongest": 25, "kinetic_energy_and_motion": "As 56%, Sn 33%"}, {"frequency_cm-1": 156, "symmetry": "A″", "area_percent_of_strongest": 10, "kinetic_energy_and_motion": "As 73%"}, {"frequency_cm-1": 185, "symmetry": "A′", "area_percent_of_strongest": 14, "kinetic_energy_and_motion": "P 59%, Sn 18%, Be 16%"}, {"frequency_cm-1": 212, "symmetry": "A′", "area_percent_of_strongest": 100, "kinetic_energy_and_motion": "As 70%, Sn 25%"}, {"frequency_cm-1": 218, "symmetry": "A″", "area_percent_of_strongest": 3, "kinetic_energy_and_motion": "As 75%, Sn 19%"}, {"frequency_cm-1": 232, "symmetry": "A″", "area_percent_of_strongest": 3, "kinetic_energy_and_motion": "As 57%, Sn 42%"}, {"frequency_cm-1": 238, "symmetry": "A′", "area_percent_of_strongest": 34, "kinetic_energy_and_motion": "As 65%, Sn 29%"}, {"frequency_cm-1": 273, "symmetry": "A″", "area_percent_of_strongest": "<1", "kinetic_energy_and_motion": "P 69%, As 17%"}, {"frequency_cm-1": 302, "symmetry": "A′", "area_percent_of_strongest": 56, "kinetic_energy_and_motion": "P 79%"}, {"frequency_cm-1": 318, "symmetry": "A″", "area_percent_of_strongest": 2, "kinetic_energy_and_motion": "P 75%, Sn 17%"}, {"frequency_cm-1": 334, "symmetry": "A″", "area_percent_of_strongest": 12, "kinetic_energy_and_motion": "P 92%"}, {"frequency_cm-1": 336, "symmetry": "A′", "area_percent_of_strongest": 33, "kinetic_energy_and_motion": "P 83%"}, {"frequency_cm-1": 460, "symmetry": "A′", "area_percent_of_strongest": 15, "kinetic_energy_and_motion": "Be 93%; stretches Be–As"}, {"frequency_cm-1": 463, "symmetry": "A″", "area_percent_of_strongest": 10, "kinetic_energy_and_motion": "Be 93%; stretches Be–As"}, {"frequency_cm-1": 500, "symmetry": "A′", "area_percent_of_strongest": 41, "kinetic_energy_and_motion": "Be 89%; stretches Be–As"}, {"frequency_cm-1": 507, "symmetry": "A″", "area_percent_of_strongest": 19, "kinetic_energy_and_motion": "Be 86%; stretches Be–As and Be–P"}, {"frequency_cm-1": 546, "symmetry": "A″", "area_percent_of_strongest": 6, "kinetic_energy_and_motion": "Be 92%; stretches Be–P"}, {"frequency_cm-1": 559, "symmetry": "A′", "area_percent_of_strongest": 4, "kinetic_energy_and_motion": "Be 78%, P 21%; stretches Be–P"}], "optical_modes_by_where_symmetry_allows_them": {"Raman and infrared": "10A′ + 11A″"}, "mean_electronic_permittivity": 10.64}, "ground_state": {"method": "r²SCAN", "program": "dft", "energy_above_hull_meV_per_atom": 5, "magnetic_order": "none"}, "notes_on_the_results": {"notes": ["In the vibration at 212 cm⁻¹, with the largest move of an atom taken as 0.1 Å, the first-order changes of length include +0.03 Å for Be–P (2.19 to 2.20 Å long), +0.04 Å for Be–As (2.28 Å long) and −0.10 to −0.08 Å for Sn–As (2.60 Å long).", "With a least direct gap of only 1.21 eV in r²SCAN, the Raman strengths are rough, and in our test a gap of 1.2 eV gave ZnO the wrong strongest line. They grow fast as a gap narrows, so any error in the gap shows in them, and a laser of 2.33 eV that is near the real gap, or above it, gives other strengths, by resonance.", "Polar modes are given at their transverse frequencies, with only the Raman area that is scattered within about 15 cm⁻¹ of those. Their longitudinal and oblique waves scatter at other frequencies, up to 575 cm⁻¹, and are left out of the lines, the total and the shares.", "A separate calculation of its harmonic spectrum, by frozen waves, found no imaginary mode at its own wavevectors.", "The remaining notes are on the crystal's structure and ground state.", "At its size, the gap in r²SCAN is typically 20 to 40% too narrow, by our tests, and can be under half the real one."]}, "run_times": {"this_property": ["r²SCAN DFPT Γ-point phonons, permittivity and Born charges with their ground state (8 atoms, 128 k-points, 432-point k-mesh for the density and further k-points of its own for the field's response): 1.9 min on 16 vCPUs (AMD EPYC).", "r²SCAN DFPT Raman tensors and χ⁽²⁾ with their ground state (8 atoms, 4×4×4 k-mesh, 1,440-point k-mesh for the density and further k-points of its own for the field's response): 14 min on 16 vCPUs (AMD EPYC).", "Together these used 4.3 vCPU-hours."]}}